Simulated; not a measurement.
{"formula": "C6H6BFO2", "space_group": "P2_1/c", "property": "relaxed structure and formation energy", "method": {"name": "r²SCAN+rVV10", "program": "dft", "known_error": "On molecular and organic crystals with hydrogen in our tests, none with a Hubbard U, it put 14 formation energies 0.1 eV per atom below their measured enthalpies, and made volumes 5% too small, on average. Its competing phases and elements may have used any of our builds. Put on one zero, their energies agreed within 0.13 meV per atom in nine of ten, but about one magnetic run in fifty ended in another state."}, "notes": ["The hull is built from a list of measured and predicted phases of these elements, in the same method. Most of those were relaxed by a learned potential and then loosely by DFT, which in a few left the potential's cell as it was.", "The formation energy leaves out zero-point energy, which matters with so much hydrogen.", "The cohesive energy is relative to free atoms, and not to free molecules.", "An organic compound can lie far above the hull and still keep, since its bonds change only over high barriers.", "The groups are judged by their atoms' distances, and leave out bonds to metals.", "A label such as C1 counts that element's sites, in the structure's order.", "The formation energy is relative to graphite, H₂ molecules, α-rhombohedral B, O₂ molecules and F₂ molecules.", "In a crystal of molecules, the gap in r²SCAN+rVV10 was typically 35 to 45% narrower than by G₀W₀ in our tests."], "structure": {"cell": {"a": 5.496, "b": 5.002, "c": 21.31, "beta": 87.34}, "sites": [["C", "4e", 0.018, -0.0009, 0.3894], ["C", "4e", 0.0187, 0.1903, 0.3414], ["C", "4e", 0.1536, 0.6837, 0.2043], ["C", "4e", 0.1612, 0.2004, 0.6094], ["C", "4e", 0.3335, 0.4884, 0.2025], ["C", "4e", 0.3321, 0.1988, 0.6548], ["H", "4e", 0.1469, 0.6697, 0.7419], ["H", "4e", 0.1574, 0.1556, 0.8389], ["H", "4e", 0.1682, 0.1459, 0.0735], ["H", "4e", 0.295, 0.1072, 0.9429], ["H", "4e", 0.3912, 0.7239, -0.0005], ["H", "4e", 0.4701, 0.4791, 0.2374], ["B", "4e", 0.2159, -0.0033, 0.4398], ["O", "4e", 0.2614, 0.7387, 0.9695], ["O", "4e", 0.3497, 0.2163, 0.4554], ["F", "4e", 0.4935, 0.6094, 0.3467]], "relaxed_in": "r²SCAN+rVV10", "before_relaxation": {"source": "a measured one from the Crystallography Open Database", "space_group": "P2_1/c", "cell": {"a": 5.756, "b": 5.027, "c": 22.402, "beta": 91.19}, "sites": [["C", "4e", 0.0225, 0.0088, 0.3904], ["C", "4e", 0.0263, 0.1904, 0.3427], ["C", "4e", 0.1439, 0.6902, 0.2021], ["C", "4e", 0.157, 0.1786, 0.6093], ["C", "4e", 0.3199, 0.5054, 0.2008], ["C", "4e", 0.3234, 0.1703, 0.6543], ["H", "4e", 0.139, 0.6857, 0.7328], ["H", "4e", 0.1461, 0.1859, 0.8411], ["H", "4e", 0.1638, 0.1937, 0.0794], ["H", "4e", 0.317, 0.124, 0.943], ["H", "4e", 0.332, 0.716, 0.0018], ["H", "4e", 0.4338, 0.5002, 0.2308], ["B", "4e", 0.2189, 0, 0.4396], ["O", "4e", 0.2628, 0.7302, 0.968], ["O", "4e", 0.3476, 0.2182, 0.4554], ["F", "4e", 0.499, 0.6465, 0.347]]}}, "values": {"formation_energy_eV_per_atom": -0.598, "energy_above_hull_meV_per_atom": 225, "cohesive_energy_eV_per_atom": 5.17, "band_gap_eV": 4.08, "gap_is_direct": true, "least_direct_gap_eV": 4.08, "density_g_per_cm3": 1.59, "volume_Å3_per_atom": 9.14, "magnetic_order": "none", "covalent_groups_of_non_metals_per_formula_unit": {"C6H6BFO2": 1}, "dimensions_of_bonding": 0, "is_polar": false, "nearest_neighbours_Å": {"H–O": 0.97, "C–H": 1.08, "C–F": 1.36, "B–O": 1.37, "C–C": 1.38}, "neighbours": {"C1": "2 C at 1.40 Å (118° apart) and 1 B at 1.56 Å", "C2, C3, C4 and C5": "1 H at 1.08 Å and 2 C at 1.38 to 1.40 Å (C–C–C 118 to 121°)", "C6": "1 F at 1.36 Å and 2 C at 1.38 Å", "H1, H2, H3 and H6": "1 C at 1.08 Å", "H4 and H5": "1 O at 0.97 to 0.98 Å, facing 1 O at 1.75 to 1.93 Å (O–H···O 144 to 172°)", "B": "2 O at 1.37 Å (118° apart) and 1 C at 1.56 Å", "O1 and O2": "1 H at 0.97 to 0.98 Å and 1 B at 1.37 Å", "F": "1 C at 1.36 Å"}, "lowest_mixture_of_other_formulas": [{"formula": "CH4", "space_group": "I-43m", "share_of_atoms": 0.312, "formation_energy_eV_per_atom": -0.258, "structure_is_from": "the Materials Project"}, {"formula": "C", "share_of_atoms": 0.312}, {"formula": "H2BOF3·H2O", "space_group": "P2_1/c", "share_of_atoms": 0.208, "formation_energy_eV_per_atom": -1.934, "structure_is_from": "the Materials Project"}, {"formula": "HBO2", "space_group": "P2_1/c", "share_of_atoms": 0.167, "formation_energy_eV_per_atom": -2.038, "structure_is_from": "the Materials Project"}], "energy_above_that_mixture_meV_per_atom": 225}, "measured": ["Measured at 294 K: a = 5.756 Å, b = 5.027 Å, c = 22.402 Å and β = 91.19° (Wu et al., Acta Crystallographica E, 2006; COD 2210655). The relaxed volume is 9.7% smaller. In the measured cell, the relaxed fractional coordinates put every atom but H within 0.19 Å of its measured place, and every H within 0.35 Å. A measured place of H is often rough, above all where it was found with X-rays, which hardly see H and put it too near the atom that it is bonded to.", "Measured: volume 10.13 Å³/atom (294 K, diffraction).", "Measured: volume 9.74 Å³/atom (100 K, diffraction)."], "notes_on_the_results": {"notes": ["DFT reaches this structure both by itself and after a learned potential has taken the relaxation's first steps. No distortion of lower symmetry was looked for, except any that an order of spins or orbitals brings, so the crystal may be unstable against one.", "Its volume ends 10% smaller than in the measured structure from which it began. The calculation leaves out thermal and zero-point expansion.", "The strongest bonds, judged by their lengths, form separate C₆H₆BO₂F groups, and the shortest contact between those is H–O at 1.75 Å. Between atoms other than H it is O–O at 2.73 Å.", "Another structure of this formula, a measured one (COD 4512180) in space group P2_1/c too, made of separate C₆H₆BO₂F molecules whose atoms are bonded differently, lies 2 meV per atom below the crystal, which counts as a tie, and has nearly the same volume.", "No moments survive from a start with parallel spins.", "The band gap is direct, at a point near k = (0.5, 0.45, 0). The conduction bands are as low at a point near k = (0, 0.43, 0), to within 0.01 eV. Here k is in the reciprocal axes of the conventional cell."]}, "run_times": {"relaxation_and_ground_state": ["The learned potential PET-MAD, first guess at the structure, which DFT may not use (64 atoms): 26 s on 4 vCPUs (Intel Xeon).", "r²SCAN+rVV10 single point, 2 runs (64 atoms, 18 k-points, spin-polarised): 9 to 18 s each on 16 vCPUs (AMD EPYC).", "r²SCAN+rVV10 relaxation, 5 runs (64 atoms): from 9 s (18 k-points, 2 steps) to 30 s (18 k-points, 13 steps) on 16 vCPUs (AMD EPYC), summing to 92 s.", "r²SCAN+rVV10 single point with band energies, 3 runs (64 atoms, 18 k-points): from 14 s (bands at 37 k-points) to 21 s (bands at 63 k-points) on 16 vCPUs (AMD EPYC), summing to 53 s.", "Together these used 48 vCPU-minutes."]}}